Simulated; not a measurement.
{"formula": "BaAu2GeSe2S2", "space_group": "C2", "property": "piezoelectric response", "method": {"name": "r²SCAN+rVV10, from the Berry phases and stresses of strained cells, the Born charges and the vibrations at Γ, at 0 K, with the response to a field in r²SCAN", "program": "dft", "known_error": "In our tests of r²SCAN on three crystals like wurtzite, d₃₃ was 2 to 20% from the measured one, and a soft crystal's coefficients, or those whose electrons' and atoms' parts largely cancel, can be much further off."}, "notes": ["The coefficients are the independent ones of one domain, in Voigt's notation, with x along a and y in the plane of a and b. e is for a held strain, and d for a free crystal. Both change sign in the inverted crystal.", "The values leave out spin–orbit coupling."], "caution": "Some of these results are doubtful; see the notes after them.", "structure": {"cell": {"a": 10.296, "b": 7.807, "c": 6.536, "beta": 127.5}, "sites": [["Ba", "2a", 0, 0, 0], ["Au", "4c", 0.1781, 0.4825, 0.16], ["Ge", "2b", 0, 0.487, 0.5], ["Se", "4c", 0.1684, 0.6654, 0.4557], ["S", "4c", 0.1619, 0.3191, 0.8477]], "relaxed_in": "r²SCAN+rVV10", "starting_structure": "a calculated one from the Open Quantum Materials Database"}, "values": {"largest_longitudinal_e_C_per_m2": 0.18, "largest_longitudinal_d_pC_per_N": 11.5, "largest_shear_d_pC_per_N": 16.2, "size_of_hydrostatic_d_pC_per_N": 3.4, "largest_longitudinal_g_mV_m_per_N": 91.7, "largest_thickness_coupling_k2_percent": 0.7, "largest_shear_thickness_coupling_k2_percent": 1.9, "largest_clamped_film_e31f_C_per_m2": 0.37, "largest_harvesting_figure_GPa": 1.1, "e_C_per_m2": {"e14": 0.11, "e16": -0.04, "e21": -0.15, "e22": -0.18, "e23": 0.21, "e25": -0.04, "e34": -0.07, "e36": -0.05}, "d_pC_per_N": null, "elastic_constants_GPa": {"C11": 54.1, "C12": 29.7, "C13": 30.5, "C22": 38.7, "C23": 32.2, "C33": 62.4, "C44": 12.0, "C55": 21.8, "C66": 12.0, "C15": -8.0, "C25": -4.9, "C35": -10.4, "C46": -5.6}}, "ground_state": {"method": "r²SCAN+rVV10", "program": "dft", "energy_above_hull_meV_per_atom": 29, "magnetic_order": "none"}, "notes_on_the_results": {"notes": ["Strain coefficients, for a free crystal, as calculated but too unsure to count: d₁₄ = 10.3, d₁₆ = 1.7, d₂₁ = −2.2, d₂₂ = −11.5, d₂₃ = 10.3, d₂₅ = −0.2, d₃₄ = −10.3 and d₃₆ = −9.2 pC/N.", "The longitudinal e is largest in size along b, at −0.18 C/m². Of that, −0.02 comes from the electrons with the atoms held, and −0.16 from the atoms' shifts, to which the vibration at 320 cm⁻¹ (83% S, by kinetic energy) gives −0.15.", "A plate's most nearly longitudinal thickness vibration has a coupling k² of up to 0.7%, with the plate's normal along b. Along it, the static permittivity with the cell held is 13.6, and the stiffness against stretching is 39 GPa. A shear thickness vibration's k² is up to 1.9%, with the normal along (x, y, z) = (0.07, 0.71, 0.70). Its motion is along (x, y, z) = (−0.13, 0.77, −0.63), with an e of 0.13 C/m² in size and a stiffness at zero field of 8.1 GPa. The static permittivity along that normal is 12.3.", "In a film that its substrate holds in the plane, the transverse coefficient e₃₁,f, which is the charge on its faces for a stretch in the plane, is up to 0.37 C/m² in size, with the film's normal along b. With that normal, e₃₁,f is +0.37 C/m² for a stretch along (x, y, z) = (−0.16, 0.00, 0.99), against −0.02 for one across that. Of the +0.37, +0.20 comes from the electrons with the atoms held, and +0.17 from the atoms' shifts, to which the vibration at 37 cm⁻¹ (54% Ba, 26% Au and 15% Se, by kinetic energy) gives +0.21. The harvesting figure e₃₁,f²/ε is up to 1.1 GPa, with the normal along b, where the film's relative permittivity is 13.7.", "The strain coefficients d are too unsure to count one by one, since together they would change by more than a quarter with C₁₁, C₂₂, … C₆₆ each 1 GPa stiffer and the vibrations stiffer by their likely error. Most of that change comes from the vibrations, the lowest of which is at 32 cm⁻¹. The largest longitudinal d is less sensitive, and is 11.5 pC/N in size, with the field along b. A plate's largest voltage coefficient g is less sensitive, and is 91.7 mV m/N in size, with the field along b. The largest shear coefficient is less sensitive, and is 16.2 pC/N in size, with the field along (x, y, z) = (0.09, 0.72, 0.69). The hydrostatic coefficient, which is the polarisation that an equal pressure on all sides gives, is less sensitive, and is 3.4 pC/N in size. For a field along the polar axis, in whichever sense gives the larger result, the least of the three principal strain coefficients is −10.3 pC/N.", "The remaining notes are on the crystal's structure and ground state.", "At its size, the gap in r²SCAN+rVV10 is typically 20 to 40% too narrow, by our tests, and can be under half the real one."]}, "run_times": {"this_property": ["r²SCAN+rVV10 finite-difference Γ-point phonons with their ground state (8 atoms, 108 k-points): 2.0 min on 16 vCPUs (AMD EPYC).", "r²SCAN DFPT permittivity and Born charges with their ground state (8 atoms, 108 k-points, further k-points of its own for the field's response): 46 s on 16 vCPUs (AMD EPYC).", "r²SCAN+rVV10 single point with Berry-phase polarisation, 9 runs (8 atoms, 7×7×7 k-mesh): 13 to 24 s each on 16 vCPUs (AMD EPYC), summing to 2.7 min.", "Together these used 87 vCPU-minutes."]}}